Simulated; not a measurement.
{"formula": "Ba4PuN5", "space_group": "I4", "property": "Bader charges", "method": {"name": "r²SCAN, with Bader's analysis of the density", "program": "our DFT code", "known_error": "In our tests on over 100 crystals, our DFT code's and VASP's mean charges of an element differed by 0.01 e in the median, and by about 0.3 e at most, in perchlorates, where our DFT code's match a calculation with all the electrons."}, "notes": ["Sites are numbered by element in the order of the structure's list, and are given only where an element's atoms differ by 0.05 e or more.", "A Bader charge is not an oxidation state: in a salt it's usually smaller, and in an alloy it also counts how the atoms share the space.", "Our own script averages the atoms' charges, and gives any maximum of the density on a bond between two like atoms of a non-metal or metalloid to those atoms.", "The values leave out spin–orbit coupling.", "The remaining notes are on the crystal's structure and ground state.", "A partly filled 5f shell has several states in r²SCAN, and a calculation can end in one that is up to 0.1 eV per atom above the lowest, with another gap and another ranking of the magnetic orders.", "r²SCAN puts the filled 5f levels of plutonium too high and the empty ones too low, so the real gap may be much wider than r²SCAN's.", "The ground state's two gaps alone don't show whether spin–orbit coupling has inverted the bands.", "With spin–orbit coupling a gap in r²SCAN is usually too narrow, unless the bands are inverted, so it needn't be nearer the real one than the gap without.", "r²SCAN can choose the wrong magnetic order, or give one to a crystal that really has none."], "caution": "The crystal's structure or ground state is in some doubt; see the notes after the results.", "structure": {"cell": {"a": 8.529, "c": 5.565}, "sites": [["Ba", "8c", 0.1027, 0.2948, 0], ["Pu", "2a", 0, 0, 0.4856], ["N", "2a", 0, 0, 0.0953], ["N", "8c", 0.0792, 0.2268, 0.5004]], "relaxed_in": "r²SCAN", "starting_structure": "a calculated one from the Alexandria database"}, "values": {"mean_charges_e": {"Ba": 1.35, "Pu": 2.13, "N": -1.51}, "charges_of_unlike_sites_e": {"N1": -1.57, "N2": -1.49}, "mean_basin_volumes_Å3": {"Ba": 25.6, "Pu": 15.8, "N": 16.8}}, "ground_state": {"method": "r²SCAN", "program": "our DFT code", "energy_above_hull_meV_per_atom": 30, "magnetic_order": "antiferromagnetic"}, "notes_on_the_results": {"notes": ["The remaining notes are on the crystal's structure and ground state.", "The ground state's moments on plutonium are the spins alone, without the orbital moments that spin–orbit coupling brings. The real moments on plutonium, and their order, may be quite different, or they may vanish."]}, "run_times": {"this_property": ["Our DFT code, r²SCAN single point with Bader charges (20 atoms, 128 k-points, spin-polarised): 3.4 min on 16 vCPUs (Intel Xeon)."]}}